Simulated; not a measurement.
{"material": "amorphous In₉₂Zn₈ oxide", "nominal_atomic_percent": {"In": 37.4, "O": 59.35, "Zn": 3.25}, "how_its_cells_were_made": "The learned potential PET-MAD-S 1.6 cooled 6 melts of about 102 atoms (starting temperature 3200 to 3500 K) at 75 to 680 K/ps, with its pressure corrected to DFT's, to 45% of their starting temperature, and then to 300 K in a few ps. VASP, in r²SCAN+rVV10 without spin, then relaxed each glass's atoms and volume at 0 K. Springs kept the hot anions from pairing. So fast a quench leaves more disorder than a real glass has, and the composition may really crystallise or unmix.", "cell": "Number 2 of 6. One cell's values scatter about the glass's.", "atoms_in_the_cell": {"In": 38, "O": 60, "Zn": 3}, "structure": {"method": "A learned potential's quench, last relaxed in r²SCAN+rVV10 by our DFT code.", "cubic_cell_side_angstrom": 11.033, "positions_angstrom": {"In": [[0.98, 2.29, 10.82], [2.22, 6.06, 3.56], [7.01, 5.15, 1.12], [5.61, 6.52, 3.92], [10.13, 6.4, 4.1], [8.24, 9.23, 4.32], [7.02, 0.48, 8.99], [6.24, 3.97, 8.93], [0.71, 0.97, 7.56], [8.21, 3.98, 3.89], [9.64, 10.92, 10.75], [3.36, 0.42, 1.3], [9.66, 5.49, 10.16], [4.45, 3.19, 3.13], [3.74, 3.85, 10.87], [6.06, 0.56, 4.09], [2.98, 0.63, 5.44], [2.5, 3.97, 7.24], [6.53, 2.0, 0.72], [1.28, 8.56, 0.54], [5.69, 9.45, 6.47], [9.17, 7.6, 1.42], [10.33, 8.82, 8.31], [9.21, 2.71, 8.78], [4.89, 6.59, 8.12], [4.08, 7.02, 0.54], [9.08, 1.14, 5.4], [0.06, 9.24, 5.15], [3.15, 9.09, 3.42], [7.54, 8.22, 9.68], [5.98, 3.24, 6.08], [2.42, 7.64, 6.36], [10.71, 5.72, 7.08], [7.84, 6.76, 6.62], [3.96, 9.55, 9.35], [6.28, 9.57, 1.16], [3.86, 1.48, 8.73], [0.99, 3.2, 4.4]], "O": [[2.45, 7.55, 2.09], [1.02, 4.76, 5.9], [7.88, 3.21, 1.85], [4.59, 10.25, 4.83], [4.01, 8.47, 7.48], [10.86, 1.32, 9.42], [10.98, 9.42, 10.24], [3.13, 0.18, 10.27], [8.38, 5.85, 2.78], [5.23, 2.51, 10.08], [8.31, 9.26, 0.5], [2.65, 2.39, 1.04], [0.4, 5.09, 3.06], [8.51, 9.97, 8.92], [6.69, 7.84, 5.08], [8.02, 6.61, 0.01], [0.92, 7.29, 4.77], [5.55, 8.42, 10.44], [5.13, 1.37, 2.29], [9.07, 5.3, 5.6], [7.17, 10.27, 2.9], [6.12, 0.14, 10.92], [9.85, 8.29, 3.18], [3.25, 5.87, 7.17], [10.65, 1.09, 1.18], [10.49, 4.39, 8.63], [2.81, 8.06, 10.27], [3.75, 7.25, 4.52], [5.33, 3.93, 1.33], [2.09, 9.63, 5.16], [6.41, 5.21, 7.17], [1.68, 10.16, 1.94], [2.69, 0.2, 7.55], [4.66, 1.98, 4.95], [10.87, 6.81, 0.45], [10.79, 10.28, 6.94], [5.0, 5.51, 9.92], [7.37, 10.66, 5.69], [4.33, 9.64, 1.81], [6.56, 7.94, 7.82], [10.71, 3.88, 0.39], [7.22, 2.35, 7.84], [6.03, 4.5, 4.24], [0.71, 7.46, 7.58], [4.49, 3.19, 7.55], [1.85, 1.31, 3.72], [8.32, 1.49, 10.36], [9.37, 8.07, 5.79], [10.01, 10.77, 4.17], [10.0, 2.05, 6.93], [2.91, 4.18, 3.95], [10.0, 2.74, 3.82], [7.4, 2.24, 4.79], [1.78, 2.26, 6.23], [2.74, 5.35, 0.78], [2.37, 3.09, 9.28], [9.13, 6.98, 8.5], [5.73, 6.82, 1.87], [5.31, 10.83, 8.11], [7.95, 4.18, 10.08]], "Zn": [[9.78, 2.75, 1.75], [0.39, 0.35, 2.83], [0.87, 5.24, 1.14]]}}, "density": {"method": "The volume that VASP's r²SCAN+rVV10 gave after the learned potential's quench.", "known_error": "It was 4% from the measured density (root mean square) in 45 oxide glasses and dense films.", "g_per_cm3": 6.82}, "thermal_conductivity": {"method": "Calculated by the harmonic theory of Allen and Feldman, in r²SCAN+rVV10 without spin, by our plane-wave PAW DFT code. That relaxed the cell's atoms again at its volume, to 0.003 eV/Å, and found its force constants by perturbation theory, at 500 eV and Γ. They were interpolated to 4×4×4 wavevectors, with the long-ranged forces of the Born charges. A mode's diffusivity sums its couplings to the others by the heat flux, and we gave that sum's delta function a Gaussian's standard deviation of 0.98 meV, which is four spacings of the lower half of the modes. The modes have Bose–Einstein statistics, and the structure is frozen at every temperature. Anharmonicity, the long free paths of sound waves, any electrons' heat and a film's interfaces are left out.", "known_error": "It usually reads low, and it failed its check on films. For about 55 bulk oxide glasses at room temperature, it gave a median 0.8 of the measured value, and 0.65 to 1.1 for eight in ten. About a quarter of those were measured as diffusivities, which we multiplied by our own heat capacities. For 19 oxide and nitride films the median was 0.8 too, but that range was 0.5 to 1.6, and it predicted the changes between one laboratory's films no better than assuming none. In–Zn and In–Ga–Zn oxides read 0.45 to 0.75, and no oxide of Hf or Zr could be checked. Other temperatures are nearly unchecked, and the cold values can be much lower still, as Si₃N₄'s was at 100 K.", "at_300_k_w_per_m_k": 0.83, "along_x_y_and_z_at_300_k_w_per_m_k": [0.832, 0.868, 0.792], "by_temperature_w_per_m_k": {"100 K": 0.472, "150 K": 0.618, "200 K": 0.718, "250 K": 0.785, "300 K": 0.83, "400 K": 0.884, "500 K": 0.912, "600 K": 0.929}}, "dielectric_response": {"method": "Perturbation theory in r²SCAN+rVV10 by our DFT code, on a shifted 2×2×2 mesh, with the ions' part from the harmonic modes at Γ. One soft mode can dominate that part in a cell.", "known_error": "These weren't themselves checked against measurements. In 356 oxide cells both constants were a median 2% above those of a method in VASP, whose static constant erred by about 25% against measured oxides. That one was 1.6 to 1.8 times too high for five of nine films with much La or Zr, and only 0.4 to 0.6 of the four highest measured constants, those of Nb₂O₅, SrTa₂O₆, LaLuO₃ and a bismuth borate.", "electronic_dielectric_constant": 4.58, "static_dielectric_constant": 17.7, "mean_born_charges_e": {"In": 3.25, "O": -2.17, "Zn": 2.16}}, "notes_on_the_results": {"remarks": ["4 of the 6 melts showed Bragg peaks at first, and ended amorphous only when cooled again, faster."]}, "run_times": ["r²SCAN+rVV10 relaxation, perturbation theory with a field and Allen–Feldman sums in our DFT code (101 atoms): 678 s on 16 vCPUs (AMD EPYC)."]}